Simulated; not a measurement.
{"formula": "TiAu", "space_group": "P4/nmm", "property": "relaxed structure and ground state", "method": {"name": "PBE+D3", "program": "dft", "in_general": "The crystal is relaxed with density functional theory in a plane-wave PAW code, using PBE+D3, with spin. That is PBE, a GGA functional, with the D3(BJ) correction for dispersion forces. DFT starts from a learned potential's guess (PET-MAD or PET-OMat) where that lies near the starting structure, and from the starting structure too where the guess goes far. A few collinear magnetic orders are tried wherever a moment survives, and the relaxation keeps the starting symmetry unless such an order lowers it. All this is at 0 K, for perfectly ordered crystals, without zero-point energy, spin–orbit coupling or a Hubbard U."}, "structure": {"origin_choice": 2, "cell": {"a": 3.302, "c": 6.032}, "sites": [["Ti", "2c", 0.25, 0.25, 0.1338], ["Au", "2c", 0.25, 0.25, 0.6399]], "relaxed_in": "PBE+D3", "starting_structure": "a calculated one from the Materials Project", "before_relaxation": {"space_group": "P4/nmm", "origin_choice": 2, "cell": {"a": 3.322, "c": 6.103}, "sites": [["Ti", "2c", 0.25, 0.25, 0.1355], ["Au", "2c", 0.25, 0.25, 0.6397]]}}, "values": {"volume_Å3_per_atom": 16.44, "density_g_per_cm3": 12.37, "formation_energy_eV_per_atom": -0.454, "band_gap_eV": 0.0, "magnetic_order": "none"}, "notes_on_the_results": {"notes": ["Relaxed TiAu: space group P4/nmm, 4 atoms in the primitive cell, 16.44 Å³ per atom, 12.37 g/cm³", "Neighbours: Ti has 6 Au (4 at 2.70, 1 at 2.98 and 1 at 3.05 Å) and 8 Ti (4 at 2.84 and 4 at 3.30 Å). Au has 6 Ti (4 at 2.70, 1 at 2.98 and 1 at 3.05 Å) and 4 Au at 2.88 Å.", "Formation energy: −0.454 eV per atom, from ω-Ti (space group P6/mmm; PBE+D3 puts this form 15 meV per atom lower than hcp Ti) and fcc Au (space group Fm-3m).", "Magnetism: no moments. No lower state came from starting with parallel spins.", "Band gap (PBE+D3): none, so it is a metal. The density of states at the Fermi level, averaged over about 0.1 eV, is 0.50 per eV per atom."]}, "run_times": {"this_calculation": ["PBE+D3 single point, 4 runs (4 atoms): from 4 s (128 k-points, spin-polarised) to 6 s (486 k-points, spin-polarised, light settings) on 4 vCPUs (AMD EPYC), summing to 18 s.", "PBE+D3 relaxation, 2 runs (4 atoms): 11 s (512 k-points, 6 steps) and 14 s (3,150 k-points, 5 steps) on 4 vCPUs (AMD EPYC).", "PBE+D3 single point with band energies (4 atoms, 648 k-points, bands at 288 k-points): 18 s on 4 vCPUs (Intel Xeon).", "s-dftd3, D3 dispersion energies at several volumes (4 atoms): 1 s on 4 vCPUs (AMD EPYC).", "Together these used 4.1 vCPU-minutes."]}}